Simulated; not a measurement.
{"formula": "CuMnP2O7", "space_group": "C2", "property": "magnetic ground state among collinear orders", "method": {"name": "r²SCAN+U (U = 1.7 eV on Mn)", "program": "dft", "known_error": "On oxides and halides with a U in our tests, it told rightly whether a magnet has a net moment or is an antiferromagnet in 158 of 184, missed measured ordered moments by 0.3 μB on average, and gave an order to 10 of 11 that really have none. Its competing phases and elements may have used any of our builds. Put on one zero, their energies agreed within 0.13 meV per atom in nine of ten, but about one magnetic run in fifty ended in another state."}, "notes": ["The moments are spins alone, and a site's is that within a sphere whose radius is about 0.4 of its atom's shortest bond.", "r²SCAN binds monovalent Cu in oxides too weakly against divalent Cu and the metal, by about 0.1 eV for each Cu atom in our test against measurement. So it makes Cu₂O unstable against CuO and Cu, though the real one is stable."], "caution": "Some of these results are doubtful; see the notes after them.", "structure": {"cell": {"a": 6.745, "b": 8.393, "c": 4.53, "beta": 106.49}, "sites": [["Cu", "2a", 0, 0, 0], ["Mn", "2a", 0, 0.3825, 0], ["P", "4c", 0.209, 0.6932, 0.4079], ["O", "2b", 0, 0.6932, 0.5], ["O", "4c", 0.1217, 0.1874, 0.2835], ["O", "4c", 0.2147, 0.8474, 0.2308], ["O", "4c", 0.2144, 0.5466, 0.2183]], "relaxed_in": "r²SCAN+U (U = 1.7 eV on Mn)", "starting_structure": "a calculated one from the Open Quantum Materials Database"}, "values": {"magnetic_order": "antiferromagnetic", "kind_of_order_is_decided_in_this_method": true, "net_moment_μB_per_formula_unit": 0.0, "site_moments_μB": {"Cu": [0.68, -0.68], "Mn": [4.11, -4.11]}, "list_of_orders": [{"order": "the ground state's order (spins opposed in all of the Cu–Mn pairs at 3.19 Å, all at 3.52 Å and all of the Cu–Cu pairs at 4.55 Å)", "energy_meV_per_magnetic_atom": -26}, {"order": "Cu opposed to Mn (spins opposed in all of the Cu–Mn pairs at 3.19 Å, all at 3.52 Å and none of the Cu–Cu pairs at 4.55 Å)", "energy_meV_per_magnetic_atom": -23}, {"order": "spins opposed in all of the Cu–Mn pairs at 3.19 Å, none at 3.52 Å and none of the Cu–Cu pairs at 4.55 Å", "energy_meV_per_magnetic_atom": -22}, {"order": "parallel spins", "energy_meV_per_magnetic_atom": 0}]}, "ground_state": {"method": "r²SCAN+U", "program": "dft", "energy_above_hull_meV_per_atom": 30}, "notes_on_the_results": {"notes": ["By their coarse meshes of k-points, the list's energies can be several meV off.", "In a separate calculation of its elastic constants at 0 K, a strain lowered the structure's energy, so it came out mechanically unstable. These values are for it undistorted.", "The crystal lies 30 meV per atom above another structure of this formula, one built by analogy with a form of ZnMnP₂O₇, in space group P2_1/c.", "Spins are opposed in all of the Cu–Mn pairs at 3.21 Å and in all at 3.51 Å.", "This is the lowest state found from 12 collinear starts. The list's distances and energies, per Cu or Mn atom, are from rougher runs with fewer k-points, on the structure relaxed from parallel spins. With the two compared states relaxed and with the full k-points, this state lies 28 meV per Cu or Mn atom below parallel spins. The list leaves out further states, from −18.9 up. In the list, the states at −23 and 0 are metals.", "The crystal has moments on Cu, which has no U, and in our tests on such compounds the gap in r²SCAN+U was typically a third of HSE06's."]}}